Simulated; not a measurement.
{"formula": "C20H24N4O6", "space_group": "P-1", "property": "effective masses", "method": {"name": "r²SCAN+rVV10 without spin–orbit coupling or phonons, as the bare bands' conductivity masses, averaged over each edge's carriers at 300 K", "program": "The DFT code and BoltzTraP2 26.3.1"}, "notes": ["A carrier's mass is the harmonic mean over directions.", "The distance to the next band is the least at one k-point, among the states within 0.1 eV of the edge.", "A density-of-states mass gives the effective density of states at 300 K, and can lie under the conductivity mass where a band isn't parabolic.", "Values are capped at 50 mₑ. A heavier mass is only rough, and the interpolation's noise can make it far too light.", "Coordinates of k are in the reciprocal axes of the conventional cell.", "The remaining notes are on the crystal's structure and ground state.", "In a crystal of molecules, the gap in r²SCAN+rVV10 was typically 35 to 45% narrower than by G₀W₀ in our tests."], "caution": "Some of these results are doubtful; see the notes after them.", "values": {"electron_mass_mₑ": 21, "electron_masses_by_direction_mₑ": {"at 2° from [1−10]": 7.8, "at 20° from [110]": "over 50", "normal to the ab plane": "over 50"}, "electron_density_of_states_mass_mₑ": 11, "effective_density_of_conduction_states_at_300_K_per_cm3": 8.6e+20, "conduction_bottom_at": "zone-boundary point k = (0, 0, 0.5)", "distance_to_the_next_conduction_band_eV": 0.56, "hole_mass_mₑ": 13, "hole_masses_by_direction_mₑ": {"at 19° from [11−1]": 6.2, "at 34° from the normal to the bc plane": 17, "at 27° from [011]": "over 50"}, "hole_density_of_states_mass_mₑ": 12, "effective_density_of_valence_states_at_300_K_per_cm3": 1.1e+21, "valence_top_at": "Γ", "distance_to_the_next_valence_band_eV": 0.0}, "structure": {"cell": {"a": 4.99, "b": 6.818, "c": 14.5, "alpha": 79.43, "beta": 88.99, "gamma": 81.15}, "sites": [["C", "2i", 0.0287, 0.2428, 0.0845], ["C", "2i", 0.0674, 0.4329, 0.7161], ["C", "2i", 0.0922, 0.4309, 0.0253], ["C", "2i", 0.0714, 0.2409, 0.7681], ["C", "2i", 0.2541, 0.7619, 0.6846], ["C", "2i", 0.2583, 0.5484, 0.7361], ["C", "2i", 0.3356, 0.7868, 0.4231], ["C", "2i", 0.4156, 0.7707, 0.5238], ["C", "2i", 0.4401, 0.2685, 0.8549], ["C", "2i", 0.4472, 0.4635, 0.8071], ["H", "2i", 0.0786, 0.8526, 0.2423], ["H", "2i", 0.0849, 0.5064, 0.3383], ["H", "2i", 0.0171, 0.7908, 0.561], ["H", "2i", 0.0893, 0.8578, 0.7131], ["H", "2i", 0.1163, 0.8058, 0.4137], ["H", "2i", 0.2279, 0.9515, 0.8921], ["H", "2i", 0.3016, 0.4538, 0.0285], ["H", "2i", 0.4146, 0.9147, 0.3811], ["H", "2i", 0.4022, 0.45, 0.1755], ["H", "2i", 0.4139, 0.8027, 0.0898], ["H", "2i", 0.4444, 0.8132, 0.6972], ["H", "2i", 0.4295, 0.6504, 0.3987], ["O", "2i", 0.1839, 0.1522, 0.1485], ["O", "2i", 0.2008, 0.8123, 0.9358], ["O", "2i", 0.3438, 0.254, 0.451], ["N", "2i", 0.2096, 0.7849, 0.5844], ["N", "2i", 0.2544, 0.1591, 0.836]], "relaxed_in": "r²SCAN+rVV10", "starting_structure": "a measured one from the Crystallography Open Database"}, "ground_state": {"method": "r²SCAN+rVV10", "program": "dft", "energy_above_hull_meV_per_atom": 172, "magnetic_order": "none"}, "notes_on_the_results": {"notes": ["The conduction band comes within 0.02 eV of its bottom at Γ too.", "Electrons, whose edge lies at the zone-boundary point k = (0, 0, 0.5): 7.79 mₑ at 2° from [1−10], 84 at 20° from [110] and 3500 normal to the ab plane, with a harmonic mean of 21.3. Their band comes within 0.02 eV of that edge at Γ, where the gap counts as direct. Their density-of-states mass, with all bands and valleys, is 10.6 mₑ. At the edge's own wavevector, the next band lies 0.90 eV higher. Among the states within 0.1 eV of the edge, that vertical distance falls to about 0.56 eV.", "Holes, whose edge lies at Γ: 6.20 mₑ at 19° from [11−1], 16.7 at 34° from the normal to the bc plane and 79 at 27° from [011], with a harmonic mean of 12.8. Their density-of-states mass, with all bands and valleys, is 12.3 mₑ. At the edge's own wavevector, the next band lies 0.10 eV lower. Among the states within 0.1 eV of the edge, that vertical distance falls to zero.", "HSE06 puts the valence top at zone-boundary point k = (0.5, 0, 0), so the holes' masses may differ from these.", "The interpolation failed our checks on a uniform k-mesh of 120 points, so these masses are from one of 320, with any finer points near the band edges.", "The remaining notes are on the crystal's structure and ground state.", "Its volume ends 6% smaller than in the measured structure from which it began. The calculation leaves out thermal and zero-point expansion."], "on_the_method": {"known_error": "We have no test on crystals of molecules or on bands as narrow as its electrons' and holes', whose masses depend strongly on the functional, and whose real carriers often hop as small polarons."}}, "run_times": {"this_property": ["r²SCAN+rVV10 single point with band energies, 10 runs (54 atoms, 24 k-points): from 22 s (bands at 320 k-points) to 81 s (bands at 797 k-points) on 16 vCPUs, summing to 6.0 min.", "BoltzTraP2, band interpolation and Boltzmann transport, 2 runs (54 atoms, 8 bands): 8 s (394 irreducible k-points) and 34 s (1,357 irreducible k-points) on 4 vCPUs (AMD EPYC).", "Together these used 99 vCPU-minutes."]}}